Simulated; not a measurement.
{"formula": "Rb2MnTiS4", "space_group": "Fddd", "property": "magnetocrystalline anisotropy and orbital moments", "method": {"name": "r²SCAN with spin–orbit coupling, by second variation with a local stand-in for r²SCAN's exchange–correlation kernel in the spins' response", "program": "dft", "known_error": "Our tests hardly cover such a crystal, and so don't give its error."}, "notes": ["These values belong to the calculated collinear order, which may well not be the real one, and another order would have others.", "Orbital moments are means over a site's atoms, within atomic spheres, in second variation, and positive where parallel to the atom's spin.", "The finest k-mesh has 240 points, with 242 empty bands and a smearing of 0.05 eV.", "The anisotropy is for 0 K, and includes the dipolar energy. We haven't tested the orbital moments against measurements.", "The remaining notes are on the crystal's structure and ground state.", "Without a U, the gap in r²SCAN+rVV10 of a compound with moments on an open d shell can be several times too narrow.", "r²SCAN+rVV10 can choose the wrong magnetic order, or give one to a crystal that really has none."], "caution": "Some of these results are doubtful; see the notes after them.", "values": {"anisotropy_constant_MJ_per_m3": 0.0035, "anisotropy_energy_meV_per_magnetic_atom": 0.005, "easy_axis": "a", "hard_axis": "c", "direction_is_clear_of_the_known_error": false, "orbital_moments_μB": {"spins along a": {"Mn": 0.0, "Ti": -0.004}, "spins along b": {"Mn": 0.002, "Ti": 0.0}}}, "structure": {"origin_choice": 2, "cell": {"a": 5.81, "b": 13.29, "c": 23.426}, "sites": [["Rb", "16g", 0.125, 0.125, 0.3019], ["Mn", "8a", 0.125, 0.125, 0.125], ["Ti", "8b", 0.125, 0.125, 0.625], ["S", "32h", 0.113, 0.2768, 0.8219]], "relaxed_in": "r²SCAN+rVV10", "starting_structure": "a calculated one from the Alexandria database"}, "ground_state": {"method": "r²SCAN+rVV10", "program": "dft", "energy_above_hull_meV_per_atom": 30, "magnetic_order": "antiferromagnetic"}, "notes_on_the_results": {"notes": ["In the calculated order, spins are parallel out to 5.81 Å, and opposed in all of the Mn–Mn pairs at 6.89 Å and in none at 7.25 Å. The real crystal's pattern can be another.", "These values may be far off, even in sign, since it is an insulator whose Ti has 0 of one spin's d orbitals, and none of the other's, over 80% full.", "Spin–orbit coupling is added to the collinear state by second variation. In r²SCAN the spin moments within atomic spheres are Mn ±3.96, Ti ±0.18 μB. Without spin–orbit coupling, and on a rough k-mesh, the gap is about 1.2 eV.", "The easiest direction comes out as a. Spins along b cost 0.0050 meV per magnetic atom more, and along c, the hardest, 0.0413. The barrier between the first two is K = 0.0035 MJ/m³. K is less than semilocal functionals usually miss by in an insulator, so which direction is easier isn't settled.", "In meV per magnetic atom, the energy along b less that along a is made of −0.0153 from spin–orbit coupling in second variation and +0.0203 from the dipolar fields of every atom's moment, an anion's too (without a sample's shape). Half the change in each element's spin–orbit energy is Rb +0.0005, Mn −0.0012, Ti +0.0280, S −0.0415. That splits what two elements cause together equally between them, and would add up to the first part if second order were exact."]}, "run_times": {"this_property": ["r²SCAN single point with force-theorem magnetic anisotropy (16 atoms, 30 k-points, spin-polarised): 7.7 min on 4 vCPUs (Intel Xeon).", "r²SCAN single point with force-theorem magnetic anisotropy (16 atoms, 30 k-points, 240-point k-mesh for the non-self-consistent bands, spin-polarised): 8.7 min on 16 vCPUs (Intel Xeon).", "pymatgen, Ewald sums of magnetic dipoles: 1 s on 4 vCPUs (AMD EPYC).", "Together these used 2.8 vCPU-hours."]}}